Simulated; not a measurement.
{"series": "dissociative adsorption, as the site changes (reaction: PH₃(g) → PH₂* + H*; crystal: Si; face: (001)-2×1; cover of the other sites: H)", "what_changes": "the site", "about": "These values are gathered from the members' own records, and the series may have further members that aren't given here. A pair of members is compared in the methods that have both. The methods disagree on it if two put it in opposite orders, each by more than any stated margin, and it's otherwise too close to tell if one is within that margin. Signs are counted likewise. A percentage is null where the mean size is within the margin. Agreement between methods doesn't show that they're right.", "quantities": [{"quantity": "the barrier from the lowest earlier minimum on the surface to the saddle, in eV", "methods_and_checks": [{"for": ["at neighbouring atoms of two dimers in one row (bare Si and bare Si)"], "about": "Plane-wave PAW DFT on slabs in the DFT code, with no zero-point terms. A learned potential proposed the structures, r²SCAN+rVV10 converged them, and any other method is a single point on those. This sort of step missed our check against measurements. Against 3 measured activation energies of hydrides' and HCl's sticking on Si(001) and Ge(001), with zero-point terms added and the lowest of our mechanisms for each, r²SCAN+rVV10 was off by 0.33 eV on average (98% of their mean size), and too low in each. On the same structures the error was 0.26 eV (77%) in HSE06-D3(BJ), 0.21 eV (62%) in rev-vdW-DF2, 0.19 eV (57%) in RPBE. An apparent activation energy of sticking is only a rough measure of the saddle's energy from the gas. RPBE has no dispersion term, so can put a state that dispersion binds, as it does a large adsorbed molecule, far too high. The methods' agreement is therefore also counted without it."}, {"for": ["at the two atoms of one dimer (bare Si and bare Si)"], "about": "Plane-wave PAW DFT on slabs in the DFT code, with no zero-point terms. A learned potential proposed the structures, r²SCAN+rVV10 converged them, and any other method is a single point on those. This sort of step missed our check against measurements. Against 3 measured activation energies of hydrides' and HCl's sticking on Si(001) and Ge(001), with zero-point terms added and the lowest of our mechanisms for each, r²SCAN+rVV10 was off by 0.33 eV on average (98% of their mean size), and too low in each. On the same structures the error was 0.26 eV (77%) in HSE06-D3(BJ), 0.21 eV (62%) in rev-vdW-DF2, 0.19 eV (57%) in RPBE. An apparent activation energy of sticking is only a rough measure of the saddle's energy from the gas. RPBE has no dispersion term, so can put a state that dispersion binds, as it does a large adsorbed molecule, far too high. The methods' agreement is therefore also counted without it. A value “on a cluster” is a hybrid's on the slab, corrected to the named method on a cluster that is cut from it, and so isn't independent of that hybrid's."}], "members": [{"member": "at neighbouring atoms of two dimers in one row (bare Si and bare Si)", "r²SCAN+rVV10": 0.05, "HSE06-D3(BJ)": 0.08, "rev-vdW-DF2": 0.07, "RPBE": 0.07, "ωB97M-V": 0.26}, {"member": "at the two atoms of one dimer (bare Si and bare Si)", "r²SCAN+rVV10": 0.58, "CCSD(T) on a cluster": 0.77, "HSE06-D3(BJ)": 0.64, "rev-vdW-DF2": 0.58, "RPBE": 0.56, "ωB97M-V on a cluster": 0.87}], "agreement": {"margin": 0.03, "all methods but RPBE and CCSD(T) on a cluster and ωB97M-V on a cluster": {"on_each_member's_sign": {"agree": 2, "disagree": 0}, "on_each_pair's_order": {"agree": 1, "disagree": 0}}, "all methods": {"on_each_member's_sign": {"agree": 2, "disagree": 0}, "on_each_pair's_order": {"agree": 1, "disagree": 0}}, "HSE06-D3(BJ) against r²SCAN+rVV10": {"on_each_member's_sign": {"agree": 2, "disagree": 0}, "on_each_pair's_order": {"agree": 1, "disagree": 0}, "mean_difference": 0.045, "mean_absolute_difference_as_percent_of_the_mean_size": 14.3, "mean_absolute_difference_in_changes_between_members_as_percent_of_their_mean_size": 5.7}, "rev-vdW-DF2 against r²SCAN+rVV10": {"on_each_member's_sign": {"agree": 2, "disagree": 0}, "on_each_pair's_order": {"agree": 1, "disagree": 0}, "mean_difference": 0.01, "mean_absolute_difference_as_percent_of_the_mean_size": 3.2, "mean_absolute_difference_in_changes_between_members_as_percent_of_their_mean_size": 3.8}, "RPBE against r²SCAN+rVV10": {"on_each_member's_sign": {"agree": 2, "disagree": 0}, "on_each_pair's_order": {"agree": 1, "disagree": 0}, "mean_difference": 0.0, "mean_absolute_difference_as_percent_of_the_mean_size": 6.3, "mean_absolute_difference_in_changes_between_members_as_percent_of_their_mean_size": 7.5}}}, {"quantity": "the largest rise on the whole way from the reactants to the products, any desorption included, in eV", "methods_and_checks": [{"for": ["at neighbouring atoms of two dimers in one row (bare Si and bare Si)"], "about": "Plane-wave PAW DFT on slabs in the DFT code, with no zero-point terms. A learned potential proposed the structures, r²SCAN+rVV10 converged them, and any other method is a single point on those. This sort of step missed our check against measurements. Against 3 measured activation energies of hydrides' and HCl's sticking on Si(001) and Ge(001), with zero-point terms added and the lowest of our mechanisms for each, r²SCAN+rVV10 was off by 0.33 eV on average (98% of their mean size), and too low in each. On the same structures the error was 0.26 eV (77%) in HSE06-D3(BJ), 0.21 eV (62%) in rev-vdW-DF2, 0.19 eV (57%) in RPBE. An apparent activation energy of sticking is only a rough measure of the saddle's energy from the gas. RPBE has no dispersion term, so can put a state that dispersion binds, as it does a large adsorbed molecule, far too high. The methods' agreement is therefore also counted without it."}, {"for": ["at the two atoms of one dimer (bare Si and bare Si)"], "about": "Plane-wave PAW DFT on slabs in the DFT code, with no zero-point terms. A learned potential proposed the structures, r²SCAN+rVV10 converged them, and any other method is a single point on those. This sort of step missed our check against measurements. Against 3 measured activation energies of hydrides' and HCl's sticking on Si(001) and Ge(001), with zero-point terms added and the lowest of our mechanisms for each, r²SCAN+rVV10 was off by 0.33 eV on average (98% of their mean size), and too low in each. On the same structures the error was 0.26 eV (77%) in HSE06-D3(BJ), 0.21 eV (62%) in rev-vdW-DF2, 0.19 eV (57%) in RPBE. An apparent activation energy of sticking is only a rough measure of the saddle's energy from the gas. RPBE has no dispersion term, so can put a state that dispersion binds, as it does a large adsorbed molecule, far too high. The methods' agreement is therefore also counted without it. A value “on a cluster” is a hybrid's on the slab, corrected to the named method on a cluster that is cut from it, and so isn't independent of that hybrid's."}], "members": [{"member": "at neighbouring atoms of two dimers in one row (bare Si and bare Si)", "r²SCAN+rVV10": 0.05, "HSE06-D3(BJ)": 0.08, "rev-vdW-DF2": 0.07, "RPBE": 0.07, "ωB97M-V": 0.26}, {"member": "at the two atoms of one dimer (bare Si and bare Si)", "r²SCAN+rVV10": 0.58, "CCSD(T) on a cluster": 0.77, "HSE06-D3(BJ)": 0.64, "rev-vdW-DF2": 0.58, "RPBE": 0.56, "ωB97M-V on a cluster": 0.87}], "agreement": {"margin": 0.03, "all methods but RPBE and CCSD(T) on a cluster and ωB97M-V on a cluster": {"on_each_member's_sign": {"agree": 2, "disagree": 0}, "on_each_pair's_order": {"agree": 1, "disagree": 0}}, "all methods": {"on_each_member's_sign": {"agree": 2, "disagree": 0}, "on_each_pair's_order": {"agree": 1, "disagree": 0}}, "HSE06-D3(BJ) against r²SCAN+rVV10": {"on_each_member's_sign": {"agree": 2, "disagree": 0}, "on_each_pair's_order": {"agree": 1, "disagree": 0}, "mean_difference": 0.045, "mean_absolute_difference_as_percent_of_the_mean_size": 14.3, "mean_absolute_difference_in_changes_between_members_as_percent_of_their_mean_size": 5.7}, "rev-vdW-DF2 against r²SCAN+rVV10": {"on_each_member's_sign": {"agree": 2, "disagree": 0}, "on_each_pair's_order": {"agree": 1, "disagree": 0}, "mean_difference": 0.01, "mean_absolute_difference_as_percent_of_the_mean_size": 3.2, "mean_absolute_difference_in_changes_between_members_as_percent_of_their_mean_size": 3.8}, "RPBE against r²SCAN+rVV10": {"on_each_member's_sign": {"agree": 2, "disagree": 0}, "on_each_pair's_order": {"agree": 1, "disagree": 0}, "mean_difference": 0.0, "mean_absolute_difference_as_percent_of_the_mean_size": 6.3, "mean_absolute_difference_in_changes_between_members_as_percent_of_their_mean_size": 7.5}}}, {"quantity": "the saddle's energy from the gas, in eV", "methods_and_checks": [{"for": ["at neighbouring atoms of two dimers in one row (bare Si and bare Si)"], "about": "Plane-wave PAW DFT on slabs in the DFT code, with no zero-point terms. A learned potential proposed the structures, r²SCAN+rVV10 converged them, and any other method is a single point on those. This sort of step missed our check against measurements. Against 3 measured activation energies of hydrides' and HCl's sticking on Si(001) and Ge(001), with zero-point terms added and the lowest of our mechanisms for each, r²SCAN+rVV10 was off by 0.33 eV on average (98% of their mean size), and too low in each. On the same structures the error was 0.26 eV (77%) in HSE06-D3(BJ), 0.21 eV (62%) in rev-vdW-DF2, 0.19 eV (57%) in RPBE. An apparent activation energy of sticking is only a rough measure of the saddle's energy from the gas. RPBE has no dispersion term, so can put a state that dispersion binds, as it does a large adsorbed molecule, far too high. The methods' agreement is therefore also counted without it."}, {"for": ["at the two atoms of one dimer (bare Si and bare Si)"], "about": "Plane-wave PAW DFT on slabs in the DFT code, with no zero-point terms. A learned potential proposed the structures, r²SCAN+rVV10 converged them, and any other method is a single point on those. This sort of step missed our check against measurements. Against 3 measured activation energies of hydrides' and HCl's sticking on Si(001) and Ge(001), with zero-point terms added and the lowest of our mechanisms for each, r²SCAN+rVV10 was off by 0.33 eV on average (98% of their mean size), and too low in each. On the same structures the error was 0.26 eV (77%) in HSE06-D3(BJ), 0.21 eV (62%) in rev-vdW-DF2, 0.19 eV (57%) in RPBE. An apparent activation energy of sticking is only a rough measure of the saddle's energy from the gas. RPBE has no dispersion term, so can put a state that dispersion binds, as it does a large adsorbed molecule, far too high. The methods' agreement is therefore also counted without it. A value “on a cluster” is a hybrid's on the slab, corrected to the named method on a cluster that is cut from it, and so isn't independent of that hybrid's."}], "members": [{"member": "at neighbouring atoms of two dimers in one row (bare Si and bare Si)", "r²SCAN+rVV10": -0.91, "HSE06-D3(BJ)": -1.06, "rev-vdW-DF2": -0.98, "RPBE": -0.54, "ωB97M-V": -0.92}, {"member": "at the two atoms of one dimer (bare Si and bare Si)", "r²SCAN+rVV10": -0.51, "CCSD(T) on a cluster": -0.26, "HSE06-D3(BJ)": -0.59, "rev-vdW-DF2": -0.41, "RPBE": -0.02, "ωB97M-V on a cluster": -0.23}], "agreement": {"margin": 0.03, "all methods but RPBE and CCSD(T) on a cluster and ωB97M-V on a cluster": {"on_each_member's_sign": {"agree": 2, "disagree": 0}, "on_each_pair's_order": {"agree": 1, "disagree": 0}}, "all methods": {"on_each_member's_sign": {"agree": 1, "disagree": 0, "too_close_to_tell": 1}, "on_each_pair's_order": {"agree": 1, "disagree": 0}}, "HSE06-D3(BJ) against r²SCAN+rVV10": {"on_each_member's_sign": {"agree": 2, "disagree": 0}, "on_each_pair's_order": {"agree": 1, "disagree": 0}, "mean_difference": -0.115, "mean_absolute_difference_as_percent_of_the_mean_size": 16.2, "mean_absolute_difference_in_changes_between_members_as_percent_of_their_mean_size": 17.5}, "rev-vdW-DF2 against r²SCAN+rVV10": {"on_each_member's_sign": {"agree": 2, "disagree": 0}, "on_each_pair's_order": {"agree": 1, "disagree": 0}, "mean_difference": 0.015, "mean_absolute_difference_as_percent_of_the_mean_size": 12.0, "mean_absolute_difference_in_changes_between_members_as_percent_of_their_mean_size": 42.5}, "RPBE against r²SCAN+rVV10": {"on_each_member's_sign": {"agree": 1, "disagree": 0, "too_close_to_tell": 1}, "on_each_pair's_order": {"agree": 1, "disagree": 0}, "mean_difference": 0.43, "mean_absolute_difference_as_percent_of_the_mean_size": 60.6, "mean_absolute_difference_in_changes_between_members_as_percent_of_their_mean_size": 30.0}}}, {"quantity": "the adsorption energy, in eV", "methods_and_checks": [{"for": ["at neighbouring atoms of two dimers in one row (bare Si and bare Si)"], "about": "Plane-wave PAW DFT on slabs in the DFT code, with no zero-point terms. A learned potential proposed the structures, r²SCAN+rVV10 converged them, and any other method is a single point on those. This sort of step missed our check against measurements. Against 3 measured activation energies of hydrides' and HCl's sticking on Si(001) and Ge(001), with zero-point terms added and the lowest of our mechanisms for each, r²SCAN+rVV10 was off by 0.33 eV on average (98% of their mean size), and too low in each. On the same structures the error was 0.26 eV (77%) in HSE06-D3(BJ), 0.21 eV (62%) in rev-vdW-DF2, 0.19 eV (57%) in RPBE. An apparent activation energy of sticking is only a rough measure of the saddle's energy from the gas. RPBE has no dispersion term, so can put a state that dispersion binds, as it does a large adsorbed molecule, far too high. The methods' agreement is therefore also counted without it."}, {"for": ["at the two atoms of one dimer (bare Si and bare Si)"], "about": "Plane-wave PAW DFT on slabs in the DFT code, with no zero-point terms. A learned potential proposed the structures, r²SCAN+rVV10 converged them, and any other method is a single point on those. This sort of step missed our check against measurements. Against 3 measured activation energies of hydrides' and HCl's sticking on Si(001) and Ge(001), with zero-point terms added and the lowest of our mechanisms for each, r²SCAN+rVV10 was off by 0.33 eV on average (98% of their mean size), and too low in each. On the same structures the error was 0.26 eV (77%) in HSE06-D3(BJ), 0.21 eV (62%) in rev-vdW-DF2, 0.19 eV (57%) in RPBE. An apparent activation energy of sticking is only a rough measure of the saddle's energy from the gas. RPBE has no dispersion term, so can put a state that dispersion binds, as it does a large adsorbed molecule, far too high. The methods' agreement is therefore also counted without it. A value “on a cluster” is a hybrid's on the slab, corrected to the named method on a cluster that is cut from it, and so isn't independent of that hybrid's."}], "members": [{"member": "at neighbouring atoms of two dimers in one row (bare Si and bare Si)", "r²SCAN+rVV10": -0.97, "HSE06-D3(BJ)": -1.13, "rev-vdW-DF2": -1.06, "RPBE": -0.62, "ωB97M-V": -1.18}, {"member": "at the two atoms of one dimer (bare Si and bare Si)", "r²SCAN+rVV10": -1.09, "CCSD(T) on a cluster": -1.03, "HSE06-D3(BJ)": -1.23, "rev-vdW-DF2": -0.98, "RPBE": -0.58, "ωB97M-V on a cluster": -1.1}], "agreement": {"margin": 0.03, "all methods but RPBE and CCSD(T) on a cluster and ωB97M-V on a cluster": {"on_each_member's_sign": {"agree": 2, "disagree": 0}, "on_each_pair's_order": {"agree": 0, "disagree": 1}}, "all methods": {"on_each_member's_sign": {"agree": 2, "disagree": 0}, "on_each_pair's_order": {"agree": 0, "disagree": 1}}, "HSE06-D3(BJ) against r²SCAN+rVV10": {"on_each_member's_sign": {"agree": 2, "disagree": 0}, "on_each_pair's_order": {"agree": 1, "disagree": 0}, "mean_difference": -0.15, "mean_absolute_difference_as_percent_of_the_mean_size": 14.6, "mean_absolute_difference_in_changes_between_members_as_percent_of_their_mean_size": 16.7}, "rev-vdW-DF2 against r²SCAN+rVV10": {"on_each_member's_sign": {"agree": 2, "disagree": 0}, "on_each_pair's_order": {"agree": 0, "disagree": 1}, "mean_difference": 0.01, "mean_absolute_difference_as_percent_of_the_mean_size": 9.7, "mean_absolute_difference_in_changes_between_members_as_percent_of_their_mean_size": 166.7}, "RPBE against r²SCAN+rVV10": {"on_each_member's_sign": {"agree": 2, "disagree": 0}, "on_each_pair's_order": {"agree": 0, "disagree": 1}, "mean_difference": 0.43, "mean_absolute_difference_as_percent_of_the_mean_size": 41.7, "mean_absolute_difference_in_changes_between_members_as_percent_of_their_mean_size": 133.3}}}, {"quantity": "the reaction energy, in eV", "methods_and_checks": [{"for": ["at neighbouring atoms of two dimers in one row (bare Si and bare Si)"], "about": "Plane-wave PAW DFT on slabs in the DFT code, with no zero-point terms. A learned potential proposed the structures, r²SCAN+rVV10 converged them, and any other method is a single point on those. This sort of step missed our check against measurements. Against 3 measured activation energies of hydrides' and HCl's sticking on Si(001) and Ge(001), with zero-point terms added and the lowest of our mechanisms for each, r²SCAN+rVV10 was off by 0.33 eV on average (98% of their mean size), and too low in each. On the same structures the error was 0.26 eV (77%) in HSE06-D3(BJ), 0.21 eV (62%) in rev-vdW-DF2, 0.19 eV (57%) in RPBE. An apparent activation energy of sticking is only a rough measure of the saddle's energy from the gas. RPBE has no dispersion term, so can put a state that dispersion binds, as it does a large adsorbed molecule, far too high. The methods' agreement is therefore also counted without it."}, {"for": ["at the two atoms of one dimer (bare Si and bare Si)"], "about": "Plane-wave PAW DFT on slabs in the DFT code, with no zero-point terms. A learned potential proposed the structures, r²SCAN+rVV10 converged them, and any other method is a single point on those. This sort of step missed our check against measurements. Against 3 measured activation energies of hydrides' and HCl's sticking on Si(001) and Ge(001), with zero-point terms added and the lowest of our mechanisms for each, r²SCAN+rVV10 was off by 0.33 eV on average (98% of their mean size), and too low in each. On the same structures the error was 0.26 eV (77%) in HSE06-D3(BJ), 0.21 eV (62%) in rev-vdW-DF2, 0.19 eV (57%) in RPBE. An apparent activation energy of sticking is only a rough measure of the saddle's energy from the gas. RPBE has no dispersion term, so can put a state that dispersion binds, as it does a large adsorbed molecule, far too high. The methods' agreement is therefore also counted without it. A value “on a cluster” is a hybrid's on the slab, corrected to the named method on a cluster that is cut from it, and so isn't independent of that hybrid's."}], "members": [{"member": "at neighbouring atoms of two dimers in one row (bare Si and bare Si)", "r²SCAN+rVV10": -2.58, "HSE06-D3(BJ)": -2.68, "rev-vdW-DF2": -2.55, "RPBE": -2.15, "ωB97M-V": -2.92}, {"member": "at the two atoms of one dimer (bare Si and bare Si)", "r²SCAN+rVV10": -2.5, "CCSD(T) on a cluster": -2.47, "HSE06-D3(BJ)": -2.55, "rev-vdW-DF2": -2.28, "RPBE": -1.91, "ωB97M-V on a cluster": -2.54}], "agreement": {"margin": 0.03, "all methods but RPBE and CCSD(T) on a cluster and ωB97M-V on a cluster": {"on_each_member's_sign": {"agree": 2, "disagree": 0}, "on_each_pair's_order": {"agree": 1, "disagree": 0}}, "all methods": {"on_each_member's_sign": {"agree": 2, "disagree": 0}, "on_each_pair's_order": {"agree": 1, "disagree": 0}}, "HSE06-D3(BJ) against r²SCAN+rVV10": {"on_each_member's_sign": {"agree": 2, "disagree": 0}, "on_each_pair's_order": {"agree": 1, "disagree": 0}, "mean_difference": -0.075, "mean_absolute_difference_as_percent_of_the_mean_size": 3.0, "mean_absolute_difference_in_changes_between_members_as_percent_of_their_mean_size": 62.5}, "rev-vdW-DF2 against r²SCAN+rVV10": {"on_each_member's_sign": {"agree": 2, "disagree": 0}, "on_each_pair's_order": {"agree": 1, "disagree": 0}, "mean_difference": 0.125, "mean_absolute_difference_as_percent_of_the_mean_size": 4.9, "mean_absolute_difference_in_changes_between_members_as_percent_of_their_mean_size": 237.5}, "RPBE against r²SCAN+rVV10": {"on_each_member's_sign": {"agree": 2, "disagree": 0}, "on_each_pair's_order": {"agree": 1, "disagree": 0}, "mean_difference": 0.51, "mean_absolute_difference_as_percent_of_the_mean_size": 20.1, "mean_absolute_difference_in_changes_between_members_as_percent_of_their_mean_size": 200.0}}}]}